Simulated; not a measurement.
{"formula": "LaOCl", "space_group": "P4/nmm", "property": "relaxed structure and ground state", "method": {"name": "PBE0", "program": "dft", "in_general": "The crystal is relaxed with density functional theory in a plane-wave PAW code, using PBE0, a hybrid functional with a quarter of exact exchange, with spin. DFT starts from a learned potential's guess (PET-MAD or PET-OMat) where that lies near the starting structure, and from the starting structure too where the guess goes far. A few collinear magnetic orders are tried wherever a moment survives, and the relaxation keeps the starting symmetry unless such an order lowers it. All this is at 0 K, for perfectly ordered crystals, without zero-point energy, spin–orbit coupling, a Hubbard U or long-range dispersion forces. Here r²SCAN relaxes each crystal first and searches its magnetic orders. PBE0 then relaxes it again on a coarser k-mesh, and its energy is corrected to the usual mesh by the change that r²SCAN shows between the two. In HSE06, where we tested it, that leaves an error of about 2 meV per atom in an insulator, and up to 20 in a metal. Where both functionals give a crystal no moments and a gap of over 0.15 eV, and r²SCAN shows that the coarser mesh displaces its structure, that is corrected in the same way."}, "values": {"volume_Å3_per_atom": 19.57, "density_g_per_cm3": 5.38, "formation_energy_eV_per_atom": -3.369, "band_gap_eV": 6.5, "least_direct_gap_eV": 6.5, "magnetic_order": "none"}, "structure": {"origin_choice": 2, "cell": {"a": 4.113, "c": 6.94}, "sites": [["La", "2c", 0.25, 0.25, 0.1733], ["O", "2a", 0.75, 0.25, 0], ["Cl", "2c", 0.25, 0.25, 0.6305]], "relaxed_in": "PBE0", "starting_structure": "a measured one from the Crystallography Open Database", "before_relaxation": {"space_group": "P4/nmm", "origin_choice": 2, "cell": {"a": 4.12, "c": 6.883}, "sites": [["La", "2c", 0.25, 0.25, 0.1756], ["O", "2a", 0.75, 0.25, 0], ["Cl", "2c", 0.25, 0.25, 0.6299]]}}, "measured": ["Measured at 293 K: a = 4.120 Å and c = 6.883 Å (Maslen et al., Acta Crystallographica B, 1996; COD 2101549). The relaxed volume is 0.5% larger. In the measured cell, the relaxed fractional coordinates put every atom within 0.02 Å of its measured place."], "notes_on_the_results": {"notes": ["Relaxed LaOCl: space group P4/nmm, 6 atoms in the primitive cell, 19.57 Å³ per atom, 5.38 g/cm³", "Neighbours: La has 4 O at 2.38 Å and 5 Cl (1 at 3.17 and 4 at 3.21 Å) [1 more Cl at 3.77 Å]. O has 4 La at 2.38 Å. Cl has 5 La (1 at 3.17 and 4 at 3.21 Å). The shortest La–La distance is 3.77 Å.", "Formation energy: −3.369 eV per atom, from double hcp La (space group P6_3/mmc), O₂ molecules and Cl₂ molecules.", "Magnetism: no moments.", "r²SCAN had relaxed the crystal to 19.64 Å³ per atom.", "Band gap (PBE0): 6.50 eV, direct, at Γ. On this structure r²SCAN's gap is 4.61 eV, and direct."]}, "run_times": {"this_calculation": ["r²SCAN single point, 4 runs (6 atoms): from 3 s (32 k-points) to 6 s (384 k-points) on 4 vCPUs (AMD EPYC), summing to 20 s.", "r²SCAN relaxation (6 atoms, 72 k-points, 6 steps): 10 s on 4 vCPUs (AMD EPYC).", "PBE0 relaxation (6 atoms, 32 k-points, 4 steps): 11 s on 16 vCPUs (AMD EPYC).", "r²SCAN single point with band energies, 2 runs (6 atoms, 72 k-points): 3 s (bands at 10 k-points) and 4 s (bands at 63 k-points) on 4 vCPUs (AMD EPYC).", "PBE0 single point with band energies (6 atoms, 75 k-points, bands at 1 k-point): 18 s on 16 vCPUs (AMD EPYC).", "Together these used 10 vCPU-minutes."]}}